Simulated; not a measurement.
{"formula": "MgCoP2O7", "space_group": "C2", "property": "orbital make-up of the electronic states", "method": {"name": "r²SCAN+U (U = 2.3 eV on Co), with Löwdin's projections of the states", "program": "our DFT code", "known_error": "In our tests on eleven compounds of Cr to Ni, VASP's U, which acts on other orbitals than our DFT code's, gave the d states 1 to 9 points more of the valence edge, in one made the lowest empty state another band's, and moved the d states' centre up by up to 0.4 eV and the anion's p down by up to 0.6 in the five where those were compared, while another choice of orbitals often changes a share by 10 to 60% of itself."}, "notes": ["Our DFT code projects the states on free atoms' orbitals, made orthogonal by Löwdin's method, and our own script averages over energy, so counts and shares are approximate.", "A shell's centre is the mean energy of the middle 80% of its filled states, over all its element's atoms, and its marks are the means around their 10% and 90% points. Its count includes its share of the bonds, so a formally empty shell has one too.", "Energies are from the valence-band top, and states are counted down to −12 eV. A shell may have gaps between its marks, so its centre is a mean and needn't be a level. Weight in a distant band can pull a mark far out, and the centre too.", "The U lowers the filled states of the shell that it acts on and raises the empty ones, so these figures depend on its size.", "The shares of the highest filled and the lowest empty state are means over any states that are degenerate with them. Those within 0.3 eV can differ, since a flatter band nearby can outweigh that state.", "The rest of the states lies in shells that aren't named, such as most elements' outer s, or in no orbital, as between the atoms. Most metals' empty p shells aren't projected on, so their neighbours' counts and shares take in part of that weight.", "The remaining notes are on the crystal's structure and ground state.", "In our tests on oxides, the gap in r²SCAN with a U missed measured ones by 0.5 eV on average, and was about as often too wide as too narrow.", "r²SCAN+U can choose the wrong magnetic order, or give one to a crystal that really has none."], "caution": "Some of these results are doubtful; see the notes after them.", "structure": {"cell": {"a": 6.492, "b": 8.298, "c": 4.509, "beta": 103.4}, "sites": [["Mg", "2a", 0, 0, 0], ["Co", "2a", 0, 0.6224, 0], ["P", "4c", 0.2183, 0.3165, 0.4072], ["O", "2b", 0, 0.3363, 0.5], ["O", "4c", 0.1212, 0.8126, 0.2872], ["O", "4c", 0.2154, 0.1629, 0.2242], ["O", "4c", 0.2364, 0.4671, 0.2195]], "relaxed_in": "r²SCAN+U (U = 2.3 eV on Co)", "starting_structure": "a calculated one from the Materials Project"}, "values": {"filled_shells": {"Co 3d": {"electrons_per_atom": 7.2, "centre_eV": -2.33, "lower_mark_eV": -5.0, "upper_mark_eV": -0.2}, "P 3p": {"electrons_per_atom": 1.1, "centre_eV": -6.06, "lower_mark_eV": -10.2, "upper_mark_eV": -2.9}, "O 2p": {"electrons_per_atom": 5.1, "centre_eV": -3.51, "lower_mark_eV": -7.3, "upper_mark_eV": -1.0}}, "shares_within_0.3_eV_of_the_valence_band_top_percent": {"Co 3d": 65, "O 2p": 33, "the rest": 2}, "shares_within_0.3_eV_of_the_conduction_band_bottom_percent": {"Co 3d": 95, "O 2p": 3, "the rest": 2}, "shares_of_the_highest_filled_state_percent": {"Co 3d": 61, "O 2p": 37, "the rest": 2}, "shares_of_the_lowest_empty_state_percent": {"Co 3d": 95, "O 2p": 3, "P 3p": 1, "the rest": 2}}, "ground_state": {"method": "r²SCAN+U", "program": "our DFT code", "energy_above_hull_meV_per_atom": 5, "magnetic_order": "antiferromagnetic"}, "notes_on_the_results": {"notes": ["What a shell has below the lowest energy that is counted, as in the 2s bands of N, O and F, is left out, so its count can be short. That limit may run through a band here, so the marks and centres of P 3p may depend on it.", "The remaining notes are on the crystal's structure and ground state.", "The electrons with a U may settle in several states, and this is the lowest that a search found in this cell."]}, "run_times": {"this_property": ["Our DFT code, r²SCAN+U single point with density of states (22 atoms, 75 k-points, 847-point k-mesh for the density of states, spin-polarised): 76 s on 16 vCPUs (AMD EPYC)."]}}